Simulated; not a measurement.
{"formula": "ZnS", "space_group": "P6_3mc", "property": "the electronic and static permittivities, Born charges and optical vibrations at Γ", "method": {"name": "the dielectric response, starting from the crystal as relaxed in r²SCAN+D4", "program": "our DFT code", "run_in": "r²SCAN+D4", "as_run": ["Our DFT code calculated the response to a field by perturbation theory in r²SCAN, and the vibrations at Γ from displacements in r²SCAN+D4, for the relaxed crystal."], "by_quantity": ["birefringence: r²SCAN, of the electrons alone, at long wavelengths; in size", "electronic permittivity: r²SCAN", "refractive index: r²SCAN, of the electrons alone, at long wavelengths"], "in_general": "Perturbation theory gives the electronic permittivity and, except in most magnets, the Born charges. Where it can't take the ground state's functional, another stands in. Harmonic vibrations give the ions' part. Against measurements, r²SCAN's electronic permittivity was typically 5% off (HSE06's 2%), at worst 31% high or 66% low, and the top frequency 3%. Across 120 crystals, r²SCAN's static permittivity was typically 4% off below 20, and 21% above. Our DFT code gives the electrons' response and force constants. A repeat uses VASP. Our own scripts take slopes where runs give only forces or Berry phases, impose symmetry and sum rules, find the modes, and apply Gonze and Lee's formulas."}, "notes": ["Our DFT code calculated the response to a field by perturbation theory in r²SCAN, and the vibrations at Γ from displacements in r²SCAN+D4, for the relaxed crystal."], "values": {"electronic_permittivity": "5.38 (in r²SCAN)", "static_permittivity": 8.3, "refractive_index": "2.32 (in r²SCAN)", "birefringence": "0.024 (in r²SCAN)", "lowest_optical_vibration_at_Γ_in_cm⁻¹": 71, "highest_vibration_at_Γ_without_the_longitudinal_shift_in_cm⁻¹": 345, "highest_vibration_at_Γ_with_the_longitudinal_shift_in_cm⁻¹": 347}, "structure": {"cell": {"a": 3.792, "c": 6.222}, "sites": [["Zn", "2b", "1/3", "2/3", 0], ["S", "2b", "1/3", "2/3", 0.3742]], "relaxed_in": "r²SCAN+D4", "starting_structure": "a measured one from the Crystallography Open Database"}, "notes_on_the_results": {"notes": ["Electronic permittivity ε∞, with the ions held: 5.35 in the plane of a and b and 5.46 along c, with a mean of 5.38. Well below the gap and above the vibrations, the mean gives a refractive index of 2.320, and the birefringence is 0.024, with the higher index for a field along c.", "Born charges in e, as means over directions: Zn +1.95, S −1.95. For a shift and a field along c they are +2.02 and −2.02.", "Static permittivity, with the ions free and the cell held: 8.11 in the plane of a and b and 8.60 along c, with a mean of 8.27. Of the 2.89 that the ions add to the mean, 1.84 comes from the vibration at 281 cm⁻¹ (kinetic energy 67% S and 33% Zn) and 1.05 from that at 277 cm⁻¹ (67% S and 33% Zn). The polar vibrations' mean frequency, weighted by what each adds and taken over inverse squares, is 279 cm⁻¹.", "Optical vibrations at Γ, without the longitudinal shift, in cm⁻¹: 71 (×2), 198, 277*, 281* (×2), 288 (×2), 345. Those marked * are infrared-active. The lowest one's kinetic energy is 75% Zn and 25% S, and the highest one's 97% S. With the field that a long polar wave brings, the highest frequency in any direction is 347 cm⁻¹, and that vibration's kinetic energy is 67% S and 33% Zn."]}, "run_times": {"this_calculation": ["Our DFT code, r²SCAN+D4 finite-difference Γ-point phonons with their ground state (4 atoms, 245 k-points): 47 s on 4 vCPUs (Intel Xeon).", "Our DFT code, r²SCAN DFPT permittivity and Born charges with their ground state (4 atoms, 245 k-points, 384-point k-mesh for the field's response in a reduced basis): 2.5 min on 4 vCPUs (Intel Xeon).", "Together these used 13 vCPU-minutes."]}}